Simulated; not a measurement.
{"formula": "La2Pt3AlGe4", "space_group": "P-4m2", "property": "optical response and colour of a metal", "method": {"name": "r²SCAN", "program": "dft", "known_error": "In our tests on 21 metals, its reflectance near 633 nm missed the measured one by 4 percentage points in the median, but by 19 to 28 in copper, TiN and AuAl₂, and in an earlier test by 38 in VN."}, "notes": ["The spectrum is that of independent particles, without local fields or spin–orbit coupling. The free electrons' damping isn't calculated, but taken as 0.1 eV. The transitions between bands are smeared by 0.1 eV, and their lifetimes, which would smooth peaks and dips, are left out.", "A reflectance is a flat surface's at normal incidence, and the colour is that of its mirror reflection in daylight. They and ε are means over polarisations. The film is free-standing and has that mean ε, and the sunlight is AM1.5G. The sphere is far smaller than the wavelength, and a value for a range is a mean over photon energy.", "r²SCAN misplaces the f levels of La, so the transitions from or to them are unreliable.", "The lowest plasmon is taken as the first energy at which ε₁ rises through zero with an ε₂ under 2, or under 5 if that zero is sharp. The strongest peak of energy loss can lie far higher. Over 8 eV ε₁ often grazes zero, so the plasmon can be many eV wide, and another zero could have counted. Its energy hasn't been tested against measurement."], "values": {"unscreened_plasma_energy_of_free_electrons_eV": 4.48, "least_unscreened_plasma_energy_over_polarisations_eV": 3.01, "polarisation_of_plasmon_and_onset": "across c", "lowest_plasmon_eV": 14.63, "interband_onset_eV": null, "reflectance_percent": {"450 nm": 47, "550 nm": 46, "633 nm": 45, "650 nm": 46}, "permittivity_at_633_nm": {"ε1": 3.1, "ε2": 15}, "interband_ε2": {"0.5 eV": 57, "0.75 eV": 27, "1 eV": 24, "1.25 eV": 19, "1.5 eV": 16, "2 eV": 15, "3 eV": 15, "5 eV": 8.3}, "colour_CIELAB": {"L*": 74, "a*": 0, "b*": -2, "C*": 2}, "sunlight_absorbed_by_an_opaque_piece_percent": 46, "daylight_through_a_10_nm_film_percent": 28, "width_of_hyperbolic_range_eV": 0.0, "absorption_of_a_small_sphere_in_water_um2_per_um3": {"400 to 700 nm": 15, "700 to 1350 nm": 7.2}, "mean_interband_ε2_from_800_to_2500_nm": 25}, "structure": {"cell": {"a": 4.312, "c": 10.526}, "sites": [["La", "2g", 0, 0.5, 0.2564], ["Pt", "1a", 0, 0, 0], ["Pt", "2g", 0, 0.5, 0.6227], ["Al", "1b", 0.5, 0.5, 0], ["Ge", "1c", 0.5, 0.5, 0.5], ["Ge", "1d", 0, 0, 0.5], ["Ge", "2g", 0, 0.5, 0.8595]], "relaxed_in": "r²SCAN", "starting_structure": "a calculated one from the Alexandria database"}, "ground_state": {"method": "r²SCAN", "program": "dft", "energy_above_hull_meV_per_atom": 59, "magnetic_order": "none"}, "notes_on_the_results": {"notes": ["The free electrons' plasma energy is 4.48 eV (5.1 across c and 3.0 along c). The plasmon is given for light polarised across c, where the crystal conducts best. That polarisation's ε₁ first rises through zero at 1.78 eV, but with an ε₂ of 15 that is too damped to count as a plasmon. The lowest zero that is sharp, or has little loss, is the plasmon at 14.63 eV.", "For light polarised across c, the ε₂ of the transitions between bands is already over 1 at 0.3 eV, the lowest energy that is looked at, so no onset is given. A clear window, in which it stays under 1 just above the plasmon, is looked for only where the plasmon lies under 5 eV.", "At 633 nm, depending on the polarisation, it reflects 44% across c and 48% along c, a contrast of 3 points by the unrounded values.", "The absorption of a small sphere of it in water has no strong, clear peak between 0.5 and 5 eV, but rises to 53 μm² per μm³ by 5 eV. The sphere's plasmon needs ε₁ near −3.5 and a small ε₂.", "From 5.27 eV to 6.22 eV, ε₁ is negative for one polarisation and positive for another, and that is the widest of several such stretches. But to count as hyperbolic it has to be larger in size than ε₂ in both, and no such range is 0.05 eV wide. Within that stretch it comes nearest at 5.64 eV, where ε is 0.97 + 7.7i across c and −0.83 + 8.6i along c."]}, "run_times": {"this_property": ["r²SCAN single point with independent-particle optics (10 atoms, 294 k-points, 147-point k-mesh for the optics, 165 bands, k·p interpolation between the k-points): 99 s on 4 vCPUs (AMD EPYC)."]}}